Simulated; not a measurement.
{"formula": "SnP2O7", "space_group": "P2_1/c", "property": "band gap under pressure", "method": {"name": "r²SCAN, from cells of slightly less and more volume with the shape and atoms relaxed, at 0 K", "program": "dft", "known_error": "In our tests of r²SCAN on nine mostly stiff crystals without moments, the gap's dE/d ln V was on average 1.0 eV from the measured one and its dE/dP 7 meV per GPa, though a soft crystal's error per GPa can be many times that."}, "notes": ["The slopes leave out spin–orbit coupling, which can change them.", "The remaining notes are on the crystal's structure and ground state.", "The gap in r²SCAN is typically 20 to 30% too narrow, by our tests."], "caution": "Some of these results are doubtful; see the notes after them.", "values": {"gap_slope_with_pressure_meV_per_GPa": null, "gap_slope_with_log_volume_eV": null, "least_direct_gap_slope_with_log_volume_eV": null, "hydrostatic_bulk_modulus_GPa": 43.5}, "structure": {"cell": {"a": 8.698, "b": 5.074, "c": 13.637, "beta": 114.6}, "sites": [["Sn", "4e", 0.2359, 0.2458, 0.4773], ["P", "4e", 0.1803, 0.742, 0.1196], ["P", "4e", 0.34, 0.7465, 0.3628], ["O", "4e", 0.011, 0.6676, 0.6149], ["O", "4e", 0.1747, 0.0452, 0.586], ["O", "4e", 0.2157, 0.57, 0.8808], ["O", "4e", 0.2538, 0.5848, 0.5598], ["O", "4e", 0.3082, 0.0418, 0.8776], ["O", "4e", 0.3135, 0.7288, 0.7409], ["O", "4e", 0.4797, 0.1645, 0.5752]], "relaxed_in": "r²SCAN", "starting_structure": "a calculated one from the Materials Project"}, "ground_state": {"method": "r²SCAN", "program": "dft", "energy_above_hull_meV_per_atom": 0, "band_gap_eV": 5.06, "band_gap_with_spin_orbit_eV": 5.06, "magnetic_order": "none"}, "notes_on_the_results": {"notes": ["With 2% less and more volume (steps of 0.02 in ln V), and the shape and atoms relaxed, the pressure changes by +0.88 and −0.86 GPa, which is a bulk modulus of 43.5 GPa. Each 1% of volume changes a by 0.48%, b by 0.42% and c by 0.19%, and the angles too.", "The r²SCAN gap changes by +72 meV when squeezed and by −86 meV when stretched. Those make no single slope. The squeezed side alone gives a dE/d ln V of −3.62 eV and the stretched side −4.31, and neither counts as a result.", "The least direct gap changes by +85 meV when squeezed and by −97 meV when stretched. Those make no single slope. The squeezed side alone gives a dE/d ln V of −4.23 eV and the stretched side −4.85, and neither counts as a result."]}, "run_times": {"this_property": ["r²SCAN relaxation in a fixed cell, 9 runs (40 atoms, 80 k-points): from 62 s (5 steps) to 2.0 min (6 steps) on 16 vCPUs (Intel Xeon), summing to 12 min.", "r²SCAN single point with band energies, 3 runs (40 atoms, 18 k-points, bands at 33 k-points): 18 to 31 s each on 16 vCPUs (Intel Xeon), summing to 75 s.", "Together these used 3.6 vCPU-hours."]}}